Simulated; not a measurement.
{"material": "amorphous C₇₂H₁₃N₈Si₇ at 3.075 g/cm³", "family": "covalent amorphous films", "design": {"base": "C", "second": "H", "second_percent": 13, "third": "N", "third_percent": 8, "fourth": "Si", "fourth_percent": 7, "packing": 99}, "nominal_atomic_percent": {"C": 72.0, "H": 13.0, "N": 8.0, "Si": 7.0}, "method": "One cell of this glass, which learned potentials quenched from the melt and DFT then relaxed. One cell's values scatter about the glass's. Springs hindered gas molecules from forming while it was hot, and where there is Si they also hinder any O from bonding to C or H. The density is an input. So fast a quench leaves far more dangling bonds than a real film has, and the composition may really crystallise or unmix. VASP then calculated the cells in r²SCAN+rVV10 at one k-point, without spin. A cell counts as relaxed if no force is over 0.15 eV/Å. A learned potential proposes how the ions follow a strain or a field, and directions in which it slides are pinned. That can leave one cell's modulus a fifth too high. The moduli are Voigt's averages, an upper bound. Neighbours are counted within 0.4 Å of the sum of their covalent radii but not across four-membered rings, and their means are over the atoms other than hydrogen. The mean bond length averages each kind of bond's median, and leaves out bonds to hydrogen. The formation energy is from the elements' crystals and molecules, whose runs had their own cutoff and k-meshes, with no correction. The electrons' responses are plain r²SCAN's. The spectrum is of independent electrons on a finer mesh, with the empty bands raised by HSE06's shift. The index is at 633 nm, from ε∞ in a finite field, with that spectrum's dispersion. A defect's absorption can pull a cell's index below √ε∞.", "check_against_measurements": {"summary": "Against measurements on deposited films, at their measured densities, this method's mean error, and its root-mean-square error in a change, were: Young's modulus 15% high and 31% (9 cases, and 4 with no value); index 31% high and 76% (10 cases, and 7 with no value); dielectric constant κ 4% low and 23% (13 cases, and 1 with no value). Over amorphous materials of all sorts, they were 1% high and 2% for 50 bond lengths, and 1% high and 13% for 53 coordination numbers. The index did no better than predicting no change. No formation energy or thermal conductivity was compared.", "properties": {"Young's modulus": {"bar": "missed, with an error in a change of 31%, against a bar of 22% and 143% for predicting no change", "least_change_taken_as_resolved": "37%"}, "dielectric constant κ": {"bar": "missed, with an error in a change of 23%, against a bar of 15% and 40% for predicting no change", "least_change_taken_as_resolved": "27%"}, "mean bond length": {"bar": "missed, with an error in a change of 2.7% among films, against a bar of 2% and 22% for predicting no change", "least_change_taken_as_resolved": "4%"}, "mean coordination number": {"bar": "missed, with an error in a change of 13% (15% among films), against a bar of 10% and 69% for predicting no change", "least_change_taken_as_resolved": "17%"}}, "failed": {"refractive index": "an error in a change of 76%, against a bar of 3.5% and 18% for predicting no change"}}, "atoms_in_the_cell": {"C": 78, "H": 14, "N": 8, "Si": 8}, "density_g_per_cm3": 3.075, "youngs_modulus_gpa": 501.368, "mean_coordination": 3.66, "mean_bond_length_angstrom": 1.563, "formation_energy_ev_per_atom": 0.417, "pressure_gpa": 26.19, "bulk_modulus_gpa": 311.813, "shear_modulus_gpa": 203.475, "failures": [], "structure_from_the_learned_potential": {"cubic_cell_side_angstrom": 8.859, "positions_angstrom": {"C": [[1.526, 1.139, 4.555], [1.266, 7.005, 5.248], [1.48, 5.752, 5.788], [0.98, 5.999, 2.794], [2.237, 6.863, 0.113], [2.286, 6.521, 3.133], [4.797, 7.732, 3.702], [4.811, 7.356, 8.763], [5.498, 2.177, 7.666], [7.211, 2.835, 5.874], [2.402, 4.762, 5.339], [5.451, 8.423, 8.007], [6.892, 2.237, 3.468], [4.741, 6.099, 8.304], [0.218, 6.278, 7.725], [1.59, 1.799, 6.81], [7.908, 0.377, 8.44], [3.547, 8.813, 1.306], [2.759, 3.014, 8.558], [2.532, 1.933, 2.019], [5.575, 1.261, 1.534], [0.114, 1.652, 4.621], [0.213, 7.161, 2.276], [2.946, 0.55, 2.583], [3.801, 7.736, 4.638], [8.809, 7.358, 0.756], [2.47, 2.399, 4.463], [4.278, 1.183, 0.753], [5.646, 1.518, 3.078], [0.818, 6.362, 0.145], [2.313, 7.525, 4.226], [6.607, 0.418, 6.152], [2.404, 8.289, 0.559], [6.169, 1.828, 6.317], [7.353, 6.506, 6.439], [3.287, 6.32, 2.289], [3.981, 3.605, 3.133], [2.926, 5.752, 0.99], [1.834, 0.647, 5.969], [3.492, 2.445, 0.927], [4.6, 6.944, 2.452], [4.732, 7.864, 1.293], [6.84, 8.349, 2.545], [2.522, 3.04, 3.097], [3.152, 0.154, 6.443], [0.43, 8.436, 2.898], [0.818, 3.98, 7.367], [7.822, 1.178, 3.915], [0.444, 5.233, 6.745], [4.376, 4.602, 4.144], [4.74, 3.43, 7.211], [1.404, 3.734, 8.625], [4.125, 8.269, 5.879], [7.929, 0.238, 6.931], [7.92, 5.221, 5.89], [5.307, 5.763, 7.042], [8.59, 2.522, 5.563], [4.551, 2.297, 3.675], [6.048, 8.735, 1.363], [5.691, 4.468, 6.773], [8.11, 0.213, 2.876], [2.574, 1.91, 7.691], [5.513, 8.191, 6.521], [7.015, 0.104, 4.757], [4.705, 0.917, 8.187], [5.956, 8.692, 3.701], [0.907, 2.979, 6.331], [3.465, 0.885, 7.525], [4.016, 5.081, 0.208], [3.627, 4.074, 7.985], [6.717, 8.41, 0.052], [1.995, 3.453, 5.38], [1.764, 8.859, 3.498], [7.345, 7.033, 0.296], [6.921, 4.157, 6.146], [5.931, 6.766, 6.189], [1.361, 0.273, 0.636], [7.625, 6.229, 7.932]], "H": [[1.752, 3.78, 2.984], [4.207, 3.105, 6.31], [5.345, 6.131, 2.367], [5.413, 4.897, 4.108], [0.098, 3.863, 4.04], [7.377, 5.189, 8.15], [5.332, 1.911, 5.649], [3.068, 4.636, 7.25], [8.487, 1.105, 6.671], [0.49, 7.243, 7.296], [1.144, 8.738, 6.27], [2.607, 6.741, 7.949], [5.71, 6.553, 5.147], [3.726, 0.562, 3.294]], "N": [[7.151, 5.327, 3.218], [7.93, 1.792, 8.795], [6.252, 3.84, 1.185], [8.769, 3.771, 1.734], [3.644, 5.173, 4.991], [0.166, 8.64, 0.222], [3.826, 1.869, 4.636], [1.341, 1.484, 1.315]], "Si": [[8.652, 5.295, 4.125], [7.289, 6.629, 2.142], [6.425, 2.387, 0.345], [0.307, 2.605, 0.655], [8.375, 7.813, 5.657], [7.305, 3.76, 2.553], [1.166, 4.942, 1.209], [4.569, 3.882, 1.433]]}}, "structure_relaxed_by_dft": {"cubic_cell_side_angstrom": 8.859, "positions_angstrom": {"C": [[1.544, 1.103, 4.567], [1.279, 6.966, 5.245], [1.486, 5.724, 5.823], [1.01, 6.0, 2.77], [2.251, 6.875, 0.095], [2.314, 6.51, 3.129], [4.819, 7.733, 3.71], [4.811, 7.372, 8.765], [5.528, 2.204, 7.639], [7.086, 2.789, 5.485], [2.403, 4.723, 5.387], [5.459, 8.448, 8.013], [6.91, 2.326, 3.776], [4.784, 6.102, 8.296], [0.196, 6.266, 7.714], [1.577, 1.768, 6.829], [7.911, 0.384, 8.433], [3.559, 8.82, 1.313], [2.767, 3.027, 8.549], [2.526, 1.934, 2.016], [5.612, 1.296, 1.593], [0.157, 1.632, 4.61], [0.211, 7.156, 2.258], [2.948, 0.548, 2.584], [3.807, 7.746, 4.64], [8.818, 7.355, 0.746], [2.439, 2.384, 4.473], [4.308, 1.209, 0.779], [5.665, 1.536, 3.214], [0.827, 6.369, 0.12], [2.333, 7.503, 4.228], [6.613, 0.403, 6.144], [2.411, 8.305, 0.548], [6.143, 1.807, 6.263], [7.327, 6.481, 6.451], [3.319, 6.313, 2.285], [3.933, 3.579, 3.138], [2.947, 5.765, 0.97], [1.835, 0.612, 5.991], [3.486, 2.458, 0.929], [4.631, 6.948, 2.454], [4.748, 7.872, 1.3], [6.857, 8.381, 2.549], [2.482, 3.025, 3.096], [3.151, 0.127, 6.472], [0.43, 8.43, 2.894], [0.779, 3.955, 7.378], [7.865, 1.155, 3.918], [0.397, 5.204, 6.737], [4.355, 4.551, 4.148], [4.726, 3.429, 7.169], [1.44, 3.754, 8.625], [4.122, 8.259, 5.886], [7.934, 0.256, 6.93], [7.885, 5.218, 5.861], [5.294, 5.785, 7.013], [8.591, 2.519, 5.505], [4.526, 2.294, 3.721], [6.062, 8.759, 1.378], [5.679, 4.456, 6.676], [8.136, 0.267, 2.823], [2.59, 1.92, 7.673], [5.526, 8.203, 6.527], [7.056, 0.073, 4.757], [4.735, 0.942, 8.197], [5.977, 8.722, 3.713], [0.871, 2.949, 6.346], [3.478, 0.88, 7.543], [4.052, 5.091, 0.204], [3.65, 4.092, 7.984], [6.725, 8.428, 0.059], [1.961, 3.423, 5.406], [1.777, 8.842, 3.499], [7.358, 7.046, 0.298], [6.841, 4.164, 5.984], [5.922, 6.786, 6.181], [1.355, 0.293, 0.625], [7.608, 6.211, 7.94]], "H": [[1.702, 3.764, 2.998], [4.151, 3.072, 6.309], [5.373, 6.125, 2.38], [5.407, 4.829, 4.114], [0.06, 3.886, 4.016], [7.338, 5.176, 8.168], [5.241, 1.807, 5.677], [3.086, 4.68, 7.273], [8.486, 1.124, 6.652], [0.457, 7.242, 7.285], [1.153, 8.687, 6.292], [2.603, 6.78, 7.917], [5.708, 6.605, 5.123], [3.742, 0.594, 3.277]], "N": [[7.156, 5.365, 3.243], [7.931, 1.8, 8.794], [6.259, 3.842, 1.252], [8.751, 3.785, 1.728], [3.663, 5.098, 5.048], [0.161, 8.651, 0.234], [3.788, 1.888, 4.682], [1.343, 1.508, 1.295]], "Si": [[8.695, 5.329, 4.116], [7.293, 6.653, 2.156], [6.439, 2.42, 0.355], [0.299, 2.63, 0.647], [8.365, 7.794, 5.684], [7.325, 3.794, 2.614], [1.159, 4.948, 1.206], [4.567, 3.9, 1.45]]}}, "run_times": ["melt and quenches on learned NEPs in LAMMPS, and an anneal on PET-MAD-S 1.6, 6 runs (108 to 114 atoms): 4,875 to 5,199 s each on 4 vCPUs (AMD EPYC).", "r²SCAN+rVV10 relaxation in VASP, 6 runs (108 to 114 atoms): 290 to 505 s each on 16 vCPUs (AMD EPYC, Intel Xeon).", "r²SCAN response to a field in VASP (113 atoms): 1,395 s on 16 vCPUs (AMD EPYC).", "r²SCAN+rVV10 force constants in VASP (113 atoms): 813 s on 16 vCPUs (AMD EPYC).", "r²SCAN+rVV10 elastic constants in VASP, 6 runs (108 to 114 atoms): 522 to 824 s each on 16 vCPUs (AMD EPYC).", "HSE06 levels in VASP, 4 runs (108 to 114 atoms): 100 to 426 s each on 16 vCPUs (AMD EPYC).", "r²SCAN optical spectrum in VASP, 4 runs (108 to 114 atoms): 331 to 432 s each on 16 vCPUs (AMD EPYC).", "r²SCAN response to a field in VASP, with no result, 3 runs: 46 to 1,865 s each on 16 vCPUs (AMD EPYC)."]}